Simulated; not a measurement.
{"formula": "TlNbWO6", "space_group": "Imma", "property": "relaxed structure and formation energy", "method": {"name": "r²SCAN", "program": "our DFT code", "known_error": "On oxides and halides in our tests, it missed measured formation enthalpies by 0.07 eV per atom and volumes by 1% on average. Its competing phases and elements may have used any of our builds. Put on one zero, their energies agreed within 0.13 meV per atom in nine of ten, but about one magnetic run in fifty ended in another state."}, "notes": ["A learned potential took the relaxation's first steps, and DFT finished it. No distortion of lower symmetry was looked for, except any that an order of spins or orbitals brings, so the crystal may be unstable against one.", "The values with spin–orbit coupling rest on a further run, with no atom moved. All the others leave it out. In our tests on six compounds, our DFT code and VASP differed by 0.01 eV per atom on average in the coupling's effect on the formation energy.", "The hull is built from a list of measured and predicted phases of these elements, in the same method. Most of those were relaxed by a learned potential and then loosely by DFT, which in a few left the potential's cell as it was.", "In our tests the cohesive energies of 22 transition metals missed by 0.4 eV per atom on average, and a compound carries its elements' errors in proportion.", "Without spin–orbit coupling, which lowers free atoms of Tl, Pb, Bi and Po, the cohesive energy is too high.", "A label such as O1 counts that element's sites, in the structure's order.", "The formation energy is relative to hcp Tl, bcc Nb, bcc W and O₂ molecules.", "In a wide-gap oxide of Ti, V, Nb, Ta, Mo or W, the gap in r²SCAN is typically 0 to 15% below the measured edge of absorption, by our tests.", "With spin–orbit coupling a gap in r²SCAN is usually too narrow, so it needn't be nearer the real one than the gap without."], "structure": {"cell": {"a": 7.285, "b": 7.351, "c": 10.394}, "sites": [["Tl", "4e", 0, 0.25, 0.6651], ["Nb", "4a", 0, 0, 0], ["W", "4c", 0.25, 0.25, 0.25], ["O", "4e", 0, 0.25, 0.3071], ["O", "4e", 0, 0.25, 0.9333], ["O", "16j", 0.1892, 0.067, 0.1282]], "relaxed_in": "r²SCAN", "before_relaxation": {"source": "a calculated one from the Alexandria database", "space_group": "Imma", "cell": {"a": 7.414, "b": 7.473, "c": 10.56}, "sites": [["Tl", "4e", 0, 0.25, 0.6654], ["Nb", "4a", 0, 0, 0], ["W", "4c", 0.25, 0.25, 0.25], ["O", "4e", 0, 0.25, 0.308], ["O", "4e", 0, 0.25, 0.9337], ["O", "16j", 0.1893, 0.0668, 0.1278]]}}, "values": {"formation_energy_eV_per_atom": -2.345, "energy_above_hull_meV_per_atom": 24, "cohesive_energy_eV_per_atom": 6.07, "band_gap_eV": 3.22, "gap_is_direct": false, "least_direct_gap_eV": 3.35, "density_g_per_cm3": 6.89, "volume_Å3_per_atom": 15.46, "magnetic_order": "none", "formation_energy_with_spin_orbit_eV_per_atom": -2.317, "band_gap_with_spin_orbit_eV": 3.1, "least_direct_gap_with_spin_orbit_eV": 3.3, "dimensions_of_bonding": 3, "is_polar": false, "nearest_neighbours_Å": {"W–O": 1.9, "Nb–O": 1.96, "Tl–O": 2.79}, "neighbours": {"Tl": "5 O (1 at 2.79 and 4 at 3.27 Å) [4 more O at 3.46 Å]", "Nb": "6 O (2 at 1.96 and 4 at 1.98 Å) [NbO₆ octahedron]", "W": "6 O (4 at 1.90 and 2 at 1.92 Å) [WO₆ octahedron]", "O1": "2 W at 1.92 Å (144° apart)", "O2": "2 Nb at 1.96 Å (139° apart) and 1 Tl at 2.79 Å", "O3": "1 W at 1.90 Å, 1 Nb at 1.98 Å (W–O–Nb 142°) and 1 Tl at 3.27 Å"}, "shortest_distances_of_other_pairs_Å": {"W–W": 3.64, "Nb–W": 3.67, "Nb–Nb": 3.68, "Tl–Nb": 3.94}, "lowest_mixture_of_other_formulas": [{"formula": "TlNb5O13", "space_group": "Pbcm", "share_of_atoms": 0.422, "formation_energy_eV_per_atom": -2.757, "structure_is_by_analogy": true}, {"formula": "Tl2W2O7", "space_group": "P2_1/c", "share_of_atoms": 0.367, "formation_energy_eV_per_atom": -1.999, "structure_is_by_analogy": true}, {"formula": "Tl2W4O13", "space_group": "P1", "share_of_atoms": 0.211, "formation_energy_eV_per_atom": -2.138, "structure_is_by_analogy": true}], "energy_above_that_mixture_meV_per_atom": 3}, "notes_on_the_results": {"notes": ["Through its 5 O, Tl shares corners with 6 Nb and 4 W. Through its 6 O, Nb shares corners with 6 Tl, 2 Nb (Nb–O–Nb 139°) and 4 W. Through its 6 O, W shares corners with 4 Tl, 4 Nb and 2 W (W–O–W 144°).", "The crystal lies 24 meV per atom above another structure of this formula, one from our own calculations in space group Ima2. That structure has a formation energy of −2.369 eV per atom and 15.8 Å³ per atom, and is listed with 18 atoms in its primitive cell. On its own mesh of k-points, that structure's gap is 3.5 eV in r²SCAN.", "No moments survive from a start with parallel spins.", "The band gap is indirect, from a point near k = (0, 0.69, 0) to Γ. The least direct gap lies at a point near k = (0.25, 0, 1). Here k is in the reciprocal axes of the conventional cell."]}, "run_times": {"relaxation_and_ground_state": ["The learned potential PET-MAD, first guess at the structure, which DFT may not use (18 atoms): 8 s on 4 vCPUs (AMD EPYC).", "Our DFT code, r²SCAN single point, 2 runs (18 atoms): 10 s (3×3×3 k-mesh) and 29 s (45 k-points, spin-polarised) on 4 vCPUs (Intel Xeon).", "Our DFT code, r²SCAN relaxation, 2 runs (18 atoms): 8 s (5×5×5 k-mesh, 2 steps) and 12 s (45 k-points, 7 steps) on 16 vCPUs (Intel Xeon).", "Our DFT code, r²SCAN single point with band energies (18 atoms, 45 k-points, bands at 55 k-points): 12 s on 16 vCPUs (Intel Xeon).", "Our DFT code, r²SCAN single point with band energies, 2 runs (18 atoms, 45 k-points): 19 s (bands at 15 k-points) and 25 s (bands at 34 k-points) on 4 vCPUs (Intel Xeon).", "Our DFT code, r²SCAN+SOC single point with band energies, 2 runs (18 atoms, 3×3×3 k-mesh): 9 s (with a search for the band edges over many further k-points) and 10 s (bands at 13 k-points) on 16 vCPUs (Intel Xeon).", "Together these used 20 vCPU-minutes."]}}